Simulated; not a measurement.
{"fragment": "COOH", "formula": "CHO2", "face": "IrAl(110)", "about": "Part of a network of reactions for the thermal atomic layer deposition of IrAl on itself. The slab was cut from the crystal at rev-vdW-DF2's lattice (a = 3.006 Å), and is 6.5 Å thick, with its lowest 50% of atoms held and Al and Ir outermost. In rev-vdW-DF2 it had the lowest surface energy, by only 1 to 3%, of 8 endings of 5 low-index faces that aren't polar, each in its smallest cell, at chemical potentials midway between those of the film's equilibria with its two neighbouring solids. In rev-vdW-DF2's tests of this slab with Cl, CO and an adatom, a finer k-mesh than the energies' moved an energy of adsorption by up to 0.04 eV (2.2%), a wider cell (where the site was the same) by 0.02 eV (1.0%), and more held layers by 0.08 eV (4.1%), where the percentages are of those energies' mean size.", "method": "Plane-wave PAW DFT. rev-vdW-DF2 made the structures and vibrations, from starts that learned potentials proposed, and r²SCAN+rVV10, optB88-vdW and RPBE are single points on those structures. optB88-vdW is close kin to rev-vdW-DF2, so their agreement shows little, and RPBE has no dispersion, so it binds large fragments too weakly. A star marks what is adsorbed. Each fragment is alone in its cell on a clean face, where a film that grows is crowded and rough. Energies are electronic, with no zero-point energy unless they say so. The slab is Al32Ir32, with its lowest 32 atoms held, in a cell of 1.02 nm² by 22.5 Å, with a dipole correction. Its k-mesh is 2×2 shifted for structures and 3×3 for energies, which are extrapolated from a Gaussian smearing of 0.2 eV. Each energy had a search for lower electronic states. rev-vdW-DF2's also tested for a magnet, and the other methods have spin only where it found one. Free molecules and solids were relaxed in rev-vdW-DF2 too, in cells and meshes of their own, and each method has one cutoff for them and the slab. Atoms count as bonded within 1.22 times the sum of their covalent radii plus 0.1 Å, and hollows of different stacking aren't told apart. Wavenumbers are with the slab held still, so by the reduced mass the stretch of a bond to one of its atoms is too low, by up to about half where that atom is much the lighter.", "search": "The learned potential PET-MAD relaxed 112 starts, which were made by docking it at random sites. It then tried 64 changes to the lowest. Another learned potential relaxed 144 more starts. DFT relaxed 2 of the proposed structures.", "known_errors": ["Against 9 binding energies of H, O and small molecules on Ru, Rh and Ir, derived from measurements, the mean absolute error was 0.33 eV (29% of the mean size) in rev-vdW-DF2, 0.49 (43%) in r²SCAN+rVV10, 0.33 (29%) in optB88-vdW and 0.29 (25%) in RPBE. In rev-vdW-DF2, all of them were too strong. RPBE's error is mostly that of NH₃ and two alkanes, which it binds too weakly or not at all. In rev-vdW-DF2, 7 differences between them of over 0.2 eV (0.61 on average) were 25% off, and 100% had the right sign. So rev-vdW-DF2 missed our pass mark (0.2 eV and 25%, with differences under 50% off and 85% right in sign). Trends between faces are barely tested. No measured case had a halogen, a precursor or a large ligand, or was on Mo or a compound.", "A random 75 early fragments were searched again, about three times as hard and from another seed. In rev-vdW-DF2 that found a state over 0.1 eV lower (3% of a mean formation energy) in 6 of them, by at most 0.8 eV. The larger ones among them had had about 50 to 65 starts on PET-MAD, where later ones have 112."], "first_starts_that_became_something_else_on_PET-MAD": {"CO* + OH*": 19, "CO2* + H*": 3}, "formation_energy_eV": {"reaction": "2 H2O(g) + CH4(g) → COOH* + 3.5 H2(g)", "rev-vdW-DF2": 0.81, "r²SCAN+rVV10": 0.91, "optB88-vdW": 0.73, "RPBE": 1.6, "range": "0.87 eV, 86% of their mean size (0.18 eV without RPBE)", "signs": "agree"}, "in_rev-vdW-DF2": {"bonded": "O to 1 Al; C to 1 Al and 1 Ir", "bonds_to_the_slab_Å": {"O1–Al(s)": [1.9], "C2–Ir(s)": [2.02], "C2–Al(s)": [2.5]}, "own_bonds_Å": {"O1–C2": 1.28, "C2–O3": 1.33, "O3–H4": 0.98}, "bader_charge_e": -0.59, "bader_charges_e": {"O1": -1.29, "C2": 1.21, "O3": -1.07, "H4": 0.57}, "work_function_eV": {"clean": 5.22, "with_it": 5.3}, "d_band_centre_of_the_bonded_atoms_when_clean_eV": -1.69, "largest_move_of_a_slab_atom_Å": 0.24, "poses_and_their_eV_above_it_on_the_structures_mesh": [["O to 1 Al; C to 1 Al and 1 Ir", 0.0], ["O to 1 Ir; C to 1 Ir", 0.51]], "structure_Å": "O1 0.00 0.00 1.97; C2 -1.26 -0.08 1.75; O3 -1.98 -0.27 2.86; H4 -2.92 -0.37 2.58; Al(s) 0.71 0.08 0.22; Ir(s) -2.03 0.11 -0.10"}, "run_times": ["a search for a fragment's poses with the learned potential PET-MAD (68 atoms): 474 s on 16 vCPUs (Intel Xeon).", "relaxations with a learned potential, and not DFT (68 atoms): 17 s on one shared H100.", "rev-vdW-DF2 relaxation of a slab, 3 runs (64 to 68 atoms): 18 to 56 s each on 16 vCPUs (AMD EPYC).", "rev-vdW-DF2 single point on a slab, with a search for lower electronic states, 3 runs (64 to 68 atoms): 18 to 173 s each on 16 vCPUs (AMD EPYC).", "r²SCAN+rVV10 single point on a slab, with a search for lower electronic states, 2 runs (64 to 68 atoms): 67 to 266 s each on 16 vCPUs (AMD EPYC, Intel Xeon).", "optB88-vdW single point on a slab, with a search for lower electronic states, 2 runs (64 to 68 atoms): 24 to 28 s each on 16 vCPUs (AMD EPYC).", "RPBE single point on a slab, with a search for lower electronic states, 2 runs (64 to 68 atoms): 18 to 20 s each on 16 vCPUs (AMD EPYC).", "rev-vdW-DF2 force constants of an adsorbate by finite differences in the DFT code (68 atoms): 235 s on 16 vCPUs (AMD EPYC)."]}